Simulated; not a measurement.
{"fragment": "CH3C(CH2)N", "formula": "C3H5N", "face": "Mo₃Si(110)", "about": "Part of a network of reactions for the thermal atomic layer deposition of Mo3Si on itself. The slab was cut from the crystal at rev-vdW-DF2's lattice (a = 4.891 Å), and is 6.7 Å thick, with its lowest 44% of atoms held and Si outermost. In rev-vdW-DF2 it had the lowest surface energy of 15 endings of 5 low-index faces that aren't polar, each in its smallest cell, at chemical potentials midway between those of the film's equilibria with its two neighbouring solids. In rev-vdW-DF2's tests of this slab with Cl, CO and an adatom, a finer k-mesh than the energies' moved an energy of adsorption by up to 0.008 eV (0.5%), a wider cell (where the site was the same) by 0.005 eV (0.3%), and more held layers by 0.05 eV (3.1%), where the percentages are of those energies' mean size.", "method": "Plane-wave PAW DFT. rev-vdW-DF2 made the structures and vibrations, from starts that learned potentials proposed, and r²SCAN+rVV10, optB88-vdW and RPBE are single points on those structures. optB88-vdW is close kin to rev-vdW-DF2, so their agreement shows little, and RPBE has no dispersion, so it binds large fragments too weakly. A star marks what is adsorbed. Each fragment is alone in its cell on a clean face, where a film that grows is crowded and rough. Energies are electronic, with no zero-point energy unless they say so. The slab is Mo48Si24, with its lowest 32 atoms held, in a cell of 1.35 nm² by 25 Å, with a dipole correction. Its k-mesh is 2×2 shifted for structures and 3×3 shifted for energies, which are extrapolated from a Gaussian smearing of 0.2 eV. Each energy had a search for lower electronic states. rev-vdW-DF2's also tested for a magnet, and the other methods have spin only where it found one. Free molecules and solids were relaxed in rev-vdW-DF2 too, in cells and meshes of their own, and each method has one cutoff for them and the slab. Atoms count as bonded within 1.22 times the sum of their covalent radii plus 0.1 Å, and hollows of different stacking aren't told apart. Wavenumbers are with the slab held still, so by the reduced mass the stretch of a bond to one of its atoms is too low, by up to about half where that atom is much the lighter.", "search": "The learned potential PET-MAD relaxed 112 starts, which were made by docking it at random sites. It then tried 64 changes to the lowest. Another learned potential relaxed 144 more starts. DFT relaxed 4 of the proposed structures.", "known_errors": ["Against 9 binding energies of H, O and small molecules on Ru, Rh and Ir, derived from measurements, the mean absolute error was 0.33 eV (29% of the mean size) in rev-vdW-DF2, 0.49 (43%) in r²SCAN+rVV10, 0.33 (29%) in optB88-vdW and 0.29 (25%) in RPBE. In rev-vdW-DF2, all of them were too strong. RPBE's error is mostly that of NH₃ and two alkanes, which it binds too weakly or not at all. In rev-vdW-DF2, 7 differences between them of over 0.2 eV (0.61 on average) were 25% off, and 100% had the right sign. So rev-vdW-DF2 missed our pass mark (0.2 eV and 25%, with differences under 50% off and 85% right in sign). Trends between faces are barely tested. No measured case had a halogen, a precursor or a large ligand, or was on Mo or a compound.", "A random 75 early fragments were searched again, about three times as hard and from another seed. In rev-vdW-DF2 that found a state over 0.1 eV lower (3% of a mean formation energy) in 6 of them, by at most 0.8 eV. The larger ones among them had had about 50 to 65 starts on PET-MAD, where later ones have 112."], "first_starts_that_became_something_else_on_PET-MAD": {"cyclo[C(CH3)CH2N]*": 3}, "formation_energy_eV": {"reaction": "3 CH4(g) + NH3(g) → CH3C(CH2)N* + 5 H2(g)", "rev-vdW-DF2": 2.09, "r²SCAN+rVV10": 2.53, "optB88-vdW": 2.06, "RPBE": 3.53, "range": "1.47 eV, 58% of their mean size (0.47 eV without RPBE)", "signs": "agree"}, "in_rev-vdW-DF2": {"bonded": "C to 1 Si; C to 1 Mo; N to 2 Mo and 1 Si", "bonds_to_the_slab_Å": {"C1–Si(s)": [1.94], "C4–Mo(s)": [2.27], "N9–Si(s)": [1.79], "N9–Mo(s)": [2.16, 2.22]}, "own_bonds_Å": {"C1–H2": 1.1, "C1–H3": 1.11, "C1–C4": 1.52, "C4–C5": 1.51, "C5–H6": 1.1, "C5–H7": 1.11, "C5–H8": 1.1, "C4–N9": 1.39}, "bader_charge_e": -1.79, "bader_charges_e": {"C1": -0.6, "H2": 0.02, "H3": 0.02, "C4": 0.25, "C5": 0.03, "H6": 0.01, "H7": 0.01, "H8": 0.01, "N9": -1.54}, "work_function_eV": {"clean": 4.7, "with_it": 4.32}, "d_band_centre_of_the_bonded_atoms_when_clean_eV": -0.28, "largest_move_of_a_slab_atom_Å": 0.2, "poses_and_their_eV_above_it_on_the_structures_mesh": [["C to 1 Si; C to 1 Mo; N to 2 Mo and 1 Si", 0.0], ["C to 1 Si; C to 1 Mo; N to 2 Mo and 1 Si", 0.13], ["C to 1 Mo (×2); N to 2 Mo and 1 Si", 0.46], ["N to 2 Mo and 1 Si", 0.49]], "structure_Å": "C1 0.00 0.00 1.85; H2 0.79 -0.60 2.33; H3 -0.90 -0.04 2.50; C4 0.47 1.43 1.62; C5 1.26 2.11 2.71; H6 1.62 3.10 2.39; H7 0.63 2.25 3.61; H8 2.13 1.50 3.00; N9 -0.44 2.20 0.90; Si(s) -0.34 -0.64 0.06; Mo(s) 1.22 1.73 -0.50; Mo(s) -1.85 1.51 -0.59; Si(s) -0.42 3.77 0.03"}, "run_times": ["a search for a fragment's poses with the learned potential PET-MAD (81 atoms): 803 s on 16 vCPUs (Intel Xeon).", "relaxations with a learned potential, and not DFT (81 atoms): 23 s on one shared H100.", "rev-vdW-DF2 relaxation of a slab, 5 runs (72 to 81 atoms): 31 to 335 s each on 16 vCPUs (AMD EPYC, Intel Xeon).", "rev-vdW-DF2 single point on a slab, with a search for lower electronic states, 3 runs (72 to 81 atoms): 15 to 322 s each on 16 vCPUs (AMD EPYC).", "r²SCAN+rVV10 single point on a slab, with a search for lower electronic states, 2 runs (72 to 81 atoms): 108 to 184 s each on 16 vCPUs (AMD EPYC).", "optB88-vdW single point on a slab, with a search for lower electronic states, 2 runs (72 to 81 atoms): 43 to 73 s each on 16 vCPUs (AMD EPYC).", "RPBE single point on a slab, with a search for lower electronic states, 2 runs (72 to 81 atoms): 35 to 68 s each on 16 vCPUs (AMD EPYC).", "rev-vdW-DF2 force constants of an adsorbate by finite differences in the DFT code, 2 runs (81 atoms): 578 to 1,387 s each on 16 vCPUs (Intel Xeon)."]}